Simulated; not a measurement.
{"formula": "Tl2HfI5Br", "space_group": "I4mm", "property": "band gap", "method": {"name": "HSE06, without phonons or spin–orbit coupling, but for the values that name the coupling", "program": "dft", "known_error": "In our tests on ten halides of Tl or Pb, HSE06 without spin–orbit coupling missed the measured gap by 0.3 eV on average, either way."}, "notes": ["The change that spin–orbit coupling makes to the gap is from HSE06 made self-consistent with it.", "In our tests on five halides of Tl or Pb, HSE06's gap with the coupling was 0.4 to 1.0 eV narrower than the measured one.", "Coordinates of k are in the reciprocal axes of the conventional cell."], "caution": "The crystal's structure or ground state is in some doubt; see the notes after the results.", "values": {"band_gap_eV": 2.65, "gap_type": "indirect, but nearly direct", "valence_top_at": "zone-boundary point k = (0.5, 0.5, 0)", "conduction_bottom_at": "Γ", "least_direct_gap_eV": 2.68, "least_direct_gap_at": "Γ", "band_gap_with_spin_orbit_eV": 2.43, "gap_type_with_spin_orbit": "direct, or nearly so", "least_direct_gap_with_spin_orbit_eV": 2.43}, "structure": {"cell": {"a": 8.025, "c": 10.86}, "sites": [["Tl", "4b", 0, 0.5, 0], ["Hf", "2a", 0, 0, 0.2154], ["I", "2a", 0, 0, 0.9564], ["I", "8c", 0.2502, 0.2502, 0.2078], ["Br", "2a", 0, 0, 0.4513]], "relaxed_in": "r²SCAN+rVV10", "starting_structure": "a calculated one from the Alexandria database"}, "ground_state": {"method": "r²SCAN+rVV10", "program": "dft", "energy_above_hull_meV_per_atom": 44, "band_gap_eV": 2.06, "band_gap_with_spin_orbit_eV": 1.86, "magnetic_order": "none"}, "notes_on_the_results": {"notes": ["The remaining notes are on the crystal's structure and ground state.", "The crystal's relaxation moved far from the starting structure."]}, "run_times": {"this_property": ["HSE06 single point with band energies (9 atoms, 3×3×3 k-mesh, bands at 5 k-points): 15 s on 16 vCPUs (AMD EPYC).", "HSE06 single point (9 atoms, 16 k-points): 24 s on 16 vCPUs (Intel Xeon).", "HSE06+SOC single point (9 atoms, 16 k-points): 2.4 min on 16 vCPUs (Intel Xeon).", "Together these used 49 vCPU-minutes."]}}